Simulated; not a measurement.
{"formula": "GeV3O9", "space_group": "Cc", "property": "infrared spectrum", "method": {"name": "r²SCAN+U (U = 1 eV on V), from the harmonic vibrations at Γ and the Born charges, with those charges from Berry phases, and with the electronic permittivity in HSE06", "program": "dft", "known_error": "In our tests of r²SCAN on 200 measured infrared and Raman lines of 41 crystals, half of the frequencies were within 1.6% and nine in ten within 7%, soft ones worst, but no intensity was compared with a measurement; none of those tests was on a magnet."}, "notes": ["In our tests HSE06's electronic permittivity was 5% below the measured one in MnO, and 7 to 25% below PBEsol+U's in four oxides.", "By symmetry, the optical modes are 37A′ + 38A″, seen in both Raman and infrared spectra.", "Only a few kinds of bond are examined in naming a mode's motion, so it may also stretch others.", "The lines are at their harmonic, transverse frequencies. Stability away from Γ wasn't calculated. Intensities are areas, averaged over directions and for a mole of the formula as it's written. A relative one has the largest as 100. Brackets give the direction of the field that is absorbed. Only the main shares of the kinetic energy are given.", "The remaining notes are on the crystal's structure and ground state.", "r²SCAN+U can choose the wrong magnetic order, or give one to a crystal that really has none.", "A U can give moments to a compound with one d electron that really has none, as it does the metal SrVO₃, and VO₂, whose ions really pair."], "caution": "Some of these results are doubtful; see the notes after them.", "values": {"infrared_active_lines": 75, "strongest_line_cm-1": 853, "its_intensity_km_per_mol": 3008, "total_intensity_km_per_mol": 18039, "highest_polar_longitudinal_frequency_cm-1": 1020, "lines": [{"frequency_cm-1": 59, "symmetry": "A′ (⊥ b)", "relative_intensity": 0, "raman_active": true, "kinetic_energy": "O 76%"}, {"frequency_cm-1": 84, "symmetry": "A″ (∥ b)", "relative_intensity": 0, "raman_active": true, "kinetic_energy": "O 60%, V 40%"}, {"frequency_cm-1": 100, "symmetry": "A″ (∥ b)", "relative_intensity": 0, "raman_active": true, "kinetic_energy": "O 59%, V 22%, Ge 20%"}, {"frequency_cm-1": 111, "symmetry": "A′ (⊥ b)", "relative_intensity": 0, "raman_active": true, "kinetic_energy": "O 63%, V 29%"}, {"frequency_cm-1": 111, "symmetry": "A″ (∥ b)", "relative_intensity": 0, "raman_active": true, "kinetic_energy": "O 77%"}, {"frequency_cm-1": 120, "symmetry": "A″ (∥ b)", "relative_intensity": 0, "raman_active": true, "kinetic_energy": "O 81%, V 17%"}, {"frequency_cm-1": 124, "symmetry": "A″ (∥ b)", "relative_intensity": 0, "raman_active": true, "kinetic_energy": "O 58%, V 38%"}, {"frequency_cm-1": 141, "symmetry": "A′ (⊥ b)", "relative_intensity": 0, "raman_active": true, "kinetic_energy": "O 57%, V 40%"}, {"frequency_cm-1": 143, "symmetry": "A′ (⊥ b)", "relative_intensity": 1, "raman_active": true, "kinetic_energy": "V 50%, O 44%"}, {"frequency_cm-1": 154, "symmetry": "A′ (⊥ b)", "relative_intensity": 0, "raman_active": true, "kinetic_energy": "O 86%"}, {"frequency_cm-1": 156, "symmetry": "A″ (∥ b)", "relative_intensity": 0, "raman_active": true, "kinetic_energy": "O 76%, V 23%"}, {"frequency_cm-1": 170, "symmetry": "A″ (∥ b)", "relative_intensity": 0, "raman_active": true, "kinetic_energy": "O 71%, V 26%"}, {"frequency_cm-1": 173, "symmetry": "A′ (⊥ b)", "relative_intensity": 1, "raman_active": true, "kinetic_energy": "O 76%, Ge 15%"}, {"frequency_cm-1": 180, "symmetry": "A′ (⊥ b)", "relative_intensity": 0, "raman_active": true, "kinetic_energy": "O 52%, Ge 35%"}, {"frequency_cm-1": 184, "symmetry": "A″ (∥ b)", "relative_intensity": 0, "raman_active": true, "kinetic_energy": "O 53%, V 29%, Ge 19%"}, {"frequency_cm-1": 188, "symmetry": "A″ (∥ b)", "relative_intensity": 0, "raman_active": true, "kinetic_energy": "O 43%, Ge 33%, V 24%"}, {"frequency_cm-1": 195, "symmetry": "A′ (⊥ b)", "relative_intensity": 0, "raman_active": true, "kinetic_energy": "O 83%"}, {"frequency_cm-1": 202, "symmetry": "A′ (⊥ b)", "relative_intensity": 0, "raman_active": true, "kinetic_energy": "O 78%, V 21%"}, {"frequency_cm-1": 214, "symmetry": "A″ (∥ b)", "relative_intensity": 0, "raman_active": true, "kinetic_energy": "O 53%, Ge 33%"}, {"frequency_cm-1": 220, "symmetry": "A′ (⊥ b)", "relative_intensity": 0, "raman_active": true, "kinetic_energy": "O 65%, V 31%"}, {"frequency_cm-1": 239, "symmetry": "A′ (⊥ b)", "relative_intensity": 13, "raman_active": true, "kinetic_energy": "Ge 43%, O 42%"}, {"frequency_cm-1": 245, "symmetry": "A″ (∥ b)", "relative_intensity": 8, "raman_active": true, "kinetic_energy": "O 58%, Ge 29%"}, {"frequency_cm-1": 247, "symmetry": "A′ (⊥ b)", "relative_intensity": 4, "raman_active": true, "kinetic_energy": "O 69%, V 20%"}, {"frequency_cm-1": 249, "symmetry": "A″ (∥ b)", "relative_intensity": 3, "raman_active": true, "kinetic_energy": "O 69%, V 17%"}, {"frequency_cm-1": 261, "symmetry": "A″ (∥ b)", "relative_intensity": 1, "raman_active": true, "kinetic_energy": "O 71%, V 17%"}, {"frequency_cm-1": 267, "symmetry": "A′ (⊥ b)", "relative_intensity": 2, "raman_active": true, "kinetic_energy": "O 69%, V 22%"}, {"frequency_cm-1": 276, "symmetry": "A″ (∥ b)", "relative_intensity": 0, "raman_active": true, "kinetic_energy": "O 68%, V 30%"}, {"frequency_cm-1": 282, "symmetry": "A′ (⊥ b)", "relative_intensity": 5, "raman_active": true, "kinetic_energy": "O 64%, V 20%, Ge 16%"}, {"frequency_cm-1": 284, "symmetry": "A″ (∥ b)", "relative_intensity": 5, "raman_active": true, "kinetic_energy": "O 80%"}, {"frequency_cm-1": 295, "symmetry": "A″ (∥ b)", "relative_intensity": 0, "raman_active": true, "kinetic_energy": "O 76%, V 22%"}, {"frequency_cm-1": 296, "symmetry": "A′ (⊥ b)", "relative_intensity": 1, "raman_active": true, "kinetic_energy": "O 80%, V 18%"}, {"frequency_cm-1": 303, "symmetry": "A′ (⊥ b)", "relative_intensity": 10, "raman_active": true, "kinetic_energy": "O 80%"}, {"frequency_cm-1": 321, "symmetry": "A″ (∥ b)", "relative_intensity": 10, "raman_active": true, "kinetic_energy": "O 81%, V 18%"}, {"frequency_cm-1": 329, "symmetry": "A′ (⊥ b)", "relative_intensity": 7, "raman_active": true, "kinetic_energy": "O 75%, Ge 19%"}, {"frequency_cm-1": 331, "symmetry": "A″ (∥ b)", "relative_intensity": 12, "raman_active": true, "kinetic_energy": "O 76%, V 17%"}, {"frequency_cm-1": 334, "symmetry": "A′ (⊥ b)", "relative_intensity": 4, "raman_active": true, "kinetic_energy": "O 87%"}, {"frequency_cm-1": 337, "symmetry": "A″ (∥ b)", "relative_intensity": 0, "raman_active": true, "kinetic_energy": "O 84%"}, {"frequency_cm-1": 344, "symmetry": "A′ (⊥ b)", "relative_intensity": 13, "raman_active": true, "kinetic_energy": "O 75%, V 19%"}, {"frequency_cm-1": 348, "symmetry": "A″ (∥ b)", "relative_intensity": 1, "raman_active": true, "kinetic_energy": "O 81%"}, {"frequency_cm-1": 361, "symmetry": "A″ (∥ b)", "relative_intensity": 0, "raman_active": true, "kinetic_energy": "O 83%, V 15%"}, {"frequency_cm-1": 365, "symmetry": "A′ (⊥ b)", "relative_intensity": 1, "raman_active": true, "kinetic_energy": "O 93%"}, {"frequency_cm-1": 372, "symmetry": "A″ (∥ b)", "relative_intensity": 0, "raman_active": true, "kinetic_energy": "O 80%, V 19%"}, {"frequency_cm-1": 387, "symmetry": "A′ (⊥ b)", "relative_intensity": 0, "raman_active": true, "kinetic_energy": "O 80%, V 19%"}, {"frequency_cm-1": 395, "symmetry": "A″ (∥ b)", "relative_intensity": 0, "raman_active": true, "kinetic_energy": "O 68%, Ge 17%, V 15%"}, {"frequency_cm-1": 397, "symmetry": "A′ (⊥ b)", "relative_intensity": 2, "raman_active": true, "kinetic_energy": "O 70%, V 19%"}, {"frequency_cm-1": 408, "symmetry": "A′ (⊥ b)", "relative_intensity": 0, "raman_active": true, "kinetic_energy": "O 88%"}, {"frequency_cm-1": 416, "symmetry": "A″ (∥ b)", "relative_intensity": 0, "raman_active": true, "kinetic_energy": "O 69%, Ge 15%, V 15%"}, {"frequency_cm-1": 445, "symmetry": "A″ (∥ b)", "relative_intensity": 0, "raman_active": true, "kinetic_energy": "O 72%, V 28%"}, {"frequency_cm-1": 446, "symmetry": "A′ (⊥ b)", "relative_intensity": 8, "raman_active": true, "kinetic_energy": "O 47%, V 38%"}, {"frequency_cm-1": 457, "symmetry": "A″ (∥ b)", "relative_intensity": 0, "raman_active": true, "kinetic_energy": "O 56%, V 30%"}, {"frequency_cm-1": 458, "symmetry": "A″ (∥ b)", "relative_intensity": 5, "raman_active": true, "kinetic_energy": "O 55%, V 42%"}, {"frequency_cm-1": 461, "symmetry": "A′ (⊥ b)", "relative_intensity": 6, "raman_active": true, "kinetic_energy": "O 66%, V 21%"}, {"frequency_cm-1": 464, "symmetry": "A′ (⊥ b)", "relative_intensity": 4, "raman_active": true, "kinetic_energy": "O 66%, V 29%"}, {"frequency_cm-1": 478, "symmetry": "A′ (⊥ b)", "relative_intensity": 2, "raman_active": true, "kinetic_energy": "V 52%, O 42%"}, {"frequency_cm-1": 481, "symmetry": "A″ (∥ b)", "relative_intensity": 16, "raman_active": true, "kinetic_energy": "O 50%, V 36%"}, {"frequency_cm-1": 528, "symmetry": "A′ (⊥ b)", "relative_intensity": 2, "raman_active": true, "kinetic_energy": "V 53%, O 44%"}, {"frequency_cm-1": 548, "symmetry": "A″ (∥ b)", "relative_intensity": 2, "raman_active": true, "kinetic_energy": "V 57%, O 43%"}, {"frequency_cm-1": 723, "symmetry": "A′ (⊥ b)", "relative_intensity": 52, "raman_active": true, "kinetic_energy": "O 72%, V 28%", "motion": "stretches V–O"}, {"frequency_cm-1": 731, "symmetry": "A″ (∥ b)", "relative_intensity": 10, "raman_active": true, "kinetic_energy": "O 78%, V 22%", "motion": "stretches V–O"}, {"frequency_cm-1": 748, "symmetry": "A′ (⊥ b)", "relative_intensity": 3, "raman_active": true, "kinetic_energy": "O 79%, V 20%", "motion": "stretches V–O"}, {"frequency_cm-1": 753, "symmetry": "A″ (∥ b)", "relative_intensity": 13, "raman_active": true, "kinetic_energy": "O 76%, V 24%", "motion": "stretches V–O"}, {"frequency_cm-1": 770, "symmetry": "A′ (⊥ b)", "relative_intensity": 16, "raman_active": true, "kinetic_energy": "O 66%, V 34%", "motion": "stretches V–O"}, {"frequency_cm-1": 770, "symmetry": "A″ (∥ b)", "relative_intensity": 0, "raman_active": true, "kinetic_energy": "O 67%, V 33%", "motion": "stretches V–O"}, {"frequency_cm-1": 789, "symmetry": "A′ (⊥ b)", "relative_intensity": 29, "raman_active": true, "kinetic_energy": "O 74%, V 26%", "motion": "stretches V–O"}, {"frequency_cm-1": 817, "symmetry": "A″ (∥ b)", "relative_intensity": 41, "raman_active": true, "kinetic_energy": "O 81%, V 19%", "motion": "stretches V–O"}, {"frequency_cm-1": 835, "symmetry": "A′ (⊥ b)", "relative_intensity": 67, "raman_active": true, "kinetic_energy": "O 79%, V 21%", "motion": "stretches V–O"}, {"frequency_cm-1": 846, "symmetry": "A″ (∥ b)", "relative_intensity": 83, "raman_active": true, "kinetic_energy": "O 74%, V 26%", "motion": "stretches V–O"}, {"frequency_cm-1": 853, "symmetry": "A′ (⊥ b)", "relative_intensity": 100, "raman_active": true, "kinetic_energy": "O 73%, V 27%", "motion": "stretches V–O"}, {"frequency_cm-1": 868, "symmetry": "A′ (⊥ b)", "relative_intensity": 18, "raman_active": true, "kinetic_energy": "O 75%, V 25%", "motion": "stretches V–O"}, {"frequency_cm-1": 870, "symmetry": "A″ (∥ b)", "relative_intensity": 3, "raman_active": true, "kinetic_energy": "O 76%, V 24%", "motion": "stretches V–O"}, {"frequency_cm-1": 899, "symmetry": "A″ (∥ b)", "relative_intensity": 0, "raman_active": true, "kinetic_energy": "O 87%", "motion": "stretches V–O"}, {"frequency_cm-1": 906, "symmetry": "A′ (⊥ b)", "relative_intensity": 4, "raman_active": true, "kinetic_energy": "O 97%", "motion": "stretches V–O"}, {"frequency_cm-1": 931, "symmetry": "A″ (∥ b)", "relative_intensity": 0, "raman_active": true, "kinetic_energy": "O 93%", "motion": "stretches V–O"}, {"frequency_cm-1": 981, "symmetry": "A′ (⊥ b)", "relative_intensity": 0, "raman_active": true, "kinetic_energy": "O 88%", "motion": "stretches V–O"}, {"frequency_cm-1": 1019, "symmetry": "A″ (∥ b)", "relative_intensity": 0, "raman_active": true, "kinetic_energy": "O 78%, V 22%", "motion": "stretches V–O"}]}, "structure": {"cell": {"a": 13.851, "b": 6.866, "c": 9.884, "beta": 126.35}, "sites": [["Ge", "4a", 0, 0.2456, 0], ["V", "4a", 0.1199, 0.4023, 0.8116], ["V", "4a", 0.2525, 0.0196, 0.7529], ["V", "4a", 0.3738, 0.3994, 0.6811], ["O", "4a", 0.0108, 0.3586, 0.8379], ["O", "4a", 0.0848, 0.4554, 0.1475], ["O", "4a", 0.144, 0.1157, 0.0877], ["O", "4a", 0.188, 0.1707, 0.8139], ["O", "4a", 0.2508, 0.499, 0.504], ["O", "4a", 0.3257, 0.1645, 0.6955], ["O", "4a", 0.3542, 0.1287, 0.4131], ["O", "4a", 0.4156, 0.4678, 0.3511], ["O", "4a", 0.4866, 0.3719, 0.661]], "relaxed_in": "r²SCAN+U (U = 1 eV on V)", "starting_structure": "a calculated one from the Alexandria database"}, "ground_state": {"method": "r²SCAN+U", "program": "dft", "energy_above_hull_meV_per_atom": 56, "magnetic_order": "ferromagnetic", "kind_of_order_is_decided_in_this_method": false}, "notes_on_the_results": {"notes": ["The second strongest line, at 846 cm⁻¹, is 83% as strong as the strongest, so a small error could make them change places.", "The Born charges, as means over directions and each element's atoms, are 6.14 for Ge, 3.91 for V and −1.99 for O. A line's dipole needn't follow from the mean Born charges, since their principal values run from 0.91 to 5.83 for V and from −6.20 to 0.01 for O.", "The remaining notes are on the crystal's structure and ground state.", "The magnetic order is undecided, since the lowest states are too close to rank with confidence."]}, "run_times": {"this_property": ["r²SCAN+U finite-difference Γ-point phonons with their ground state (26 atoms, 72 k-points, spin-polarised): 84 min on 16 vCPUs (AMD EPYC).", "r²SCAN+U single point with Berry-phase polarisation, 79 runs (26 atoms, 6×6×6 k-mesh, spin-polarised): 5.8 to 13 min each on 16 vCPUs (AMD EPYC), summing to 12 h.", "HSE06 single point (26 atoms, 24 k-points, spin-polarised): 12 min on 16 vCPUs (AMD EPYC).", "HSE06 DFPT permittivity and Born charges with their ground state (26 atoms, 24 k-points, spin-polarised): 2.0 h on 32 vCPUs (AMD EPYC).", "Together these used 276 vCPU-hours."]}}